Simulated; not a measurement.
{"formula": "Ca2Al(SO4)2ClF2·4H2O", "space_group": "I4/m", "property": "Seebeck coefficient against doping and temperature", "of": {"carriers": "holes"}, "method": {"name": "Boltzmann equation at a constant relaxation time, on HSE06's bands with spin–orbit coupling, as our own script fitted them to its levels and r²SCAN's", "program": "The DFT code and BoltzTraP2 26.3.1", "known_error": "In our only tests with gaps over 1 eV in r²SCAN, on three oxides and TiCoSb, whose gaps reach 2.2 eV, it fell short of all 14 measured coefficients, typically by a third."}, "notes": ["BoltzTraP2 interpolated the bands from 72 k-points that symmetry leaves distinct, and misses further points near the edges by about 1 meV.", "Each mass is that of one parabolic band with as many holes and the same conductivity or Seebeck coefficient.", "The values without an axis are for grains of all orientations side by side.", "While one sign of carrier conducts, the coefficient depends on how the relaxation time changes with energy, and not on its length. The second set of values has scattering in proportion to the density of states, which in doped crystals missed measurements by more, nearly always falling short, and sometimes had the wrong sign.", "Doping only moves the Fermi level in the static crystal's bands, which is crude at 10²¹ per cm³. Phonon drag and polarons are left out, and whether the crystal can be so doped or so heated isn't calculated.", "The remaining notes are on the crystal's structure and ground state.", "The gap in r²SCAN is typically 20 to 30% too narrow, by our tests."], "caution": "Some of these results are doubtful; see the notes after them.", "values": {"net_doping_per_cm3": [1e+18, 1e+19, 1e+20, 1e+21], "seebeck_coefficient_microvolt_per_K": {"300 K": [754, 556, 357, 160], "600 K": [799, 601, 402, 202], "900 K": [817, 619, 420, 218]}, "seebeck_coefficient_with_scattering_by_density_of_states_microvolt_per_K": {"300 K": [721, 523, 325, 135], "600 K": [786, 588, 390, 191], "900 K": [813, 615, 417, 217]}, "seebeck_coefficient_by_axis_microvolt_per_K": {"a": {"300 K": [756, 557, 359, 162], "600 K": [801, 603, 404, 203], "900 K": [817, 619, 420, 218]}, "c": {"300 K": [748, 549, 350, 150], "600 K": [791, 593, 395, 193], "900 K": [816, 618, 420, 219]}}, "conductivity_over_relaxation_time_1e18_per_ohm_m_s": {"300 K": [0.00057, 0.0057, 0.056, 0.46], "600 K": [0.00029, 0.0029, 0.029, 0.26], "900 K": [0.0002, 0.002, 0.02, 0.18]}, "conductivity_over_relaxation_time_by_axis_1e18_per_ohm_m_s": {"a": {"300 K": [0.00069, 0.0069, 0.068, 0.56], "600 K": [0.00035, 0.0035, 0.035, 0.32], "900 K": [0.00025, 0.0025, 0.024, 0.23]}, "c": {"300 K": [0.00034, 0.0034, 0.033, 0.27], "600 K": [0.00016, 0.0016, 0.016, 0.14], "900 K": [0.00011, 0.0011, 0.011, 0.099]}}, "fermi_level_below_the_valence_band_top_eV": {"300 K": [-0.19, -0.13, -0.07, -0.01], "600 K": [-0.42, -0.3, -0.19, -0.06], "900 K": [-0.66, -0.49, -0.31, -0.12]}, "conductivity_mass_in_electron_masses": {"300 K": [49, 49, 50, 61], "600 K": [97, 97, 98, 110], "900 K": [140, 140, 140, 150]}, "seebeck_mass_in_electron_masses": {"300 K": [7.5, 7.5, 7.4, 6.7], "600 K": [5.3, 5.3, 5.3, 4.9], "900 K": [4.1, 4.1, 4.1, 3.7]}, "highest_power_factor_over_relaxation_time_1e10_W_per_m_K2_s": {"300 K": 1.2, "600 K": 1.1, "900 K": 0.88}, "doping_at_that_power_factor_per_cm3": {"300 K": 6e+20, "600 K": 1e+21, "900 K": 1e+21}, "seebeck_coefficient_at_that_power_factor_microvolt_per_K": {"300 K": 199, "600 K": 202, "900 K": 218}, "gap_of_these_bands_eV": 7.24}, "structure": {"cell": {"a": 6.842, "c": 13.266}, "sites": [["Ca", "4e", 0, 0, 0.2997], ["Al", "2a", 0, 0, 0], ["H", "16i", 0.1062, 0.3371, 0.0601], ["S", "4d", 0, 0.5, 0.25], ["Cl", "2b", 0, 0, 0.5], ["O", "8h", 0.0502, 0.2759, 0], ["O", "16i", 0.067, 0.6631, 0.3148], ["F", "4e", 0, 0, 0.1323]], "relaxed_in": "r²SCAN", "starting_structure": "a measured one from the Crystallography Open Database"}, "ground_state": {"method": "r²SCAN", "program": "dft", "energy_above_hull_meV_per_atom": 2, "magnetic_order": "none"}, "notes_on_the_results": {"notes": ["The holes are so heavy that they may hop rather than move in bands, which the calculation assumes.", "The bands are r²SCAN's, corrected by a fit to HSE06's own levels at 35 k-points. Near the edges the fit misses a point that is left out of it by about 2 meV, on average.", "The bands have a gap of 7.24 eV, against a gap of 6.28 eV in r²SCAN with spin–orbit coupling.", "Within 0.3 eV of their top, the valence bands have maxima at the zone-boundary point k = (0, 0, 1) (one valley) and at the zone-boundary point k = (0, 0, 1) (one valley, 0.07 eV lower). Here k is in the reciprocal axes of the conventional cell. Valleys with a barrier of under 15 meV between them count as one.", "The highest power factor is sought among the dopings of 10¹⁷ to 10²¹ per cm³ that give the coefficient the carriers' own sign, and leave the Fermi level within 0.5 eV of the gap. At 600 and 900 K it is still rising at one of those limits."]}, "run_times": {"this_property": ["r²SCAN+SOC single point with band energies, 5 runs (28 atoms, 32 k-points): from 9 s (bands at 3 k-points) to 32 s (bands at 56 k-points) on 16 vCPUs, summing to 96 s.", "Gaussian-process model of a hybrid's correction to the bands, 3 runs: 1 to 2 s each on 4 vCPUs (AMD EPYC), summing to 4 s.", "HSE06+SOC single point with band energies, 2 runs (28 atoms, 16 k-points, light settings): 95 s (bands at 12 k-points) and 2.4 min (bands at 18 k-points) on 16 vCPUs (AMD EPYC).", "BoltzTraP2, band interpolation and Boltzmann transport (28 atoms, 10 bands, 72 irreducible k-points): 5 s on 4 vCPUs (AMD EPYC).", "BoltzTraP2, band interpolation and search for valleys (28 atoms, 10 bands, 72 irreducible k-points): 2 s on 4 vCPUs (AMD EPYC).", "Together these used 90 vCPU-minutes."]}}